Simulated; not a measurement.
{"formula": "Mn2Pt9Ga", "space_group": "P4/mmm", "property": "plasma frequency and Fermi velocity", "method": {"name": "r²SCAN", "program": "The DFT code and BoltzTraP2 26.3.1", "known_error": "In our tests on 28 metals, its plasma frequencies missed the measured ones by 13% in the median and were mostly too high, most of all in the magnets Fe and FeSn, at 1.7 and 2.6 times the measured."}, "notes": ["BoltzTraP2 interpolated the bands from 1800 irreducible k-points. The sums over the Fermi surface are at 300 K, without spin–orbit coupling. The plasma frequency is Drude's, unscreened. All electrons are taken to have one mean free path λ, which isn't calculated. Correlations that make electrons heavier are left out.", "These are the figures of the magnetic order that is given, and can change much with that order.", "The remaining notes are on the crystal's structure and ground state.", "r²SCAN can give a metal moments that are too large, or that the real one lacks, and can choose the wrong order."], "values": {"plasma_frequency_eV": 4.57, "rms_fermi_velocity_1e5_m_per_s": 3.98, "resistivity_times_mean_free_path_1e-16_ohm_m2": 10.3, "lowest_plasma_frequency_eV": 4.17, "highest_plasma_frequency_eV": 4.75, "resistivity_times_mean_free_path_along_best_axis_1e-16_ohm_m2": 9.65, "resistivity_times_mean_free_path_along_worst_axis_1e-16_ohm_m2": 12.0, "spin_polarisation_of_current_percent": 9}, "structure": {"cell": {"a": 3.915, "c": 11.699}, "sites": [["Mn", "2g", 0, 0, 0.333], ["Pt", "1c", 0.5, 0.5, 0], ["Pt", "2e", 0, 0.5, 0.5], ["Pt", "2h", 0.5, 0.5, 0.3324], ["Pt", "4i", 0, 0.5, 0.166], ["Ga", "1a", 0, 0, 0]], "relaxed_in": "r²SCAN", "starting_structure": "a calculated one from the Alexandria database"}, "ground_state": {"method": "r²SCAN", "program": "dft", "energy_above_hull_meV_per_atom": 11, "magnetic_order": "ferromagnetic"}, "notes_on_the_results": {"notes": ["The plasma frequency is 4.75 eV in the ab plane and 4.17 along c, with a root mean square of 4.57.", "The resistivity times λ is 9.65 × 10⁻¹⁶ Ω m² in the ab plane and 12.0 along c, with a harmonic mean of 10.3.", "The mean plasma frequency is 3.38 eV for the majority spin and 3.07 eV for the minority spin, which add in squares. In these sums the two spins have 0.44 and 0.31 states per eV and atom, with root-mean-square velocities of 3.85 and 4.15 × 10⁵ m/s. With one relaxation time, the current's spin polarisation is 9%, in favour of the majority spin."]}, "run_times": {"this_property": ["r²SCAN single point with band energies, 15 runs (12 atoms, 648 k-points, spin-polarised): from 21 s (bands at 254 k-points) to 69 s (bands at 360 k-points) on 16 vCPUs (AMD EPYC), summing to 10 min.", "BoltzTraP2, band interpolation and Boltzmann transport, 5 runs (12 atoms): from 7 s (22 bands, 56 irreducible k-points) to 35 s (21 bands, 1,800 irreducible k-points) on 4 vCPUs (AMD EPYC), summing to 80 s.", "Together these used 2.7 vCPU-hours."]}}